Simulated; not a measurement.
{"formula": "Eu2O(OH)2", "space_group": "P-3m1", "property": "one free layer's structure and bands, and the energy to peel it off the crystal", "method": {"name": "r²SCAN+rVV10", "program": "dft", "known_error": "Layers with moments or a Hubbard U are all but untested against measurement, and in our tests of r²SCAN+rVV10 on others its exfoliation energies lay within the wide scatter of measurements for three crystals and 35% under the one measurement for a fourth, and of gapless layers only graphene has been compared, whose work function it put 0.3 eV too low."}, "notes": ["The layers touch through hydrogen atoms and may be held by hydrogen bonds, which hold none of the crystals in our tests.", "The layer's values leave out spin–orbit coupling.", "The free layer keeps the order of spins that it has within the crystal, and no other was tried.", "Without a Hubbard U, r²SCAN can turn an insulating oxide or halide with moments into a metal, so the real layer may have a gap.", "The shortest contact between the crystal's layers is H–H.", "The layer was relaxed with about 14 Å of vacuum between its images, keeping its symmetry, and wasn't tested for distortions or unstable vibrations. Its cell is converged to about 0.3% by its stress, with any steps made between relaxations in fixed cells.", "The space group and the ground state are the bulk crystal's, as are the sizes of the errors in the later notes, though their warnings about the method hold for the layer too.", "The remaining notes are on the crystal's structure and ground state.", "r²SCAN can make the volume of a compound of divalent Eu 5% too small.", "Going by its formulas, the lowest mixture of competing phases holds more trivalent Eu than the crystal does. r²SCAN binds that ion too weakly, and so puts the crystal too low against that mixture, by up to about 130 meV per atom."], "caution": "Some of these results are doubtful; see the notes after them.", "structure": {"free_layer": {"layer_group_in_its_standard_setting": "p-3m1", "cell": {"a": 3.677, "b": 3.677, "gamma": 120.0}, "columns": ["element", "x", "y", "height_Å", "moment_within_its_sphere_μB"], "atoms": [["Eu", 0.3333, 0.6667, -1.426, 6.64], ["Eu", 0.6667, 0.3333, 1.426, 6.64], ["O", 0.6667, 0.3333, -2.66, -0.01], ["O", 0.0, 0.0, 0.0, -0.09], ["O", 0.3333, 0.6667, 2.66, -0.01], ["H", 0.6667, 0.3333, -3.622, 0.0], ["H", 0.3333, 0.6667, 3.622, 0.0]], "relaxed_in": "r²SCAN+rVV10"}, "bulk_crystal": {"cell": {"a": 3.652, "c": 8.146}, "sites": [["Eu", "2d", "1/3", "2/3", 0.1744], ["O", "1a", 0, 0, 0], ["O", "2d", "1/3", "2/3", 0.6676], ["H", "2d", "1/3", "2/3", 0.5492]], "relaxed_in": "r²SCAN+rVV10", "starting_structure": "a calculated one, made by putting other elements into a structure from the Materials Project or the Crystallography Open Database and relaxing it with the learned potential PET-OMat"}}, "values": {"exfoliation_energy_meV_per_Å2": 20.5, "exfoliation_energy_meV_per_atom": 34, "exfoliation_energy_from_a_better_stacking_meV_per_Å2": 31.6, "layer_band_gap_eV": 0.0, "layer_gap_of_one_spin_eV": 4.66, "layer_work_function_eV": 1.82, "layer_magnetic_order": "ferromagnetic", "layer_net_moment_μB_per_formula_unit": 14.0, "layer_thickness_between_outermost_nuclei_Å": 7.24, "layer_strain_when_freed_percent": 0.7, "layer_spacing_in_the_crystal_Å": 8.15, "shortest_contact_between_layers_Å": 2.26}, "ground_state": {"method": "r²SCAN+rVV10", "program": "dft", "energy_above_hull_meV_per_atom": 98, "magnetic_order": "ferromagnetic", "kind_of_order_is_decided_in_this_method": false}, "notes_on_the_results": {"notes": ["Those differ slightly, which adds to the error of any difference between the runs, and can by itself fail a check.", "By an estimate from runs of rigid layers, whose atoms were then relaxed, the crystal would gain 11.1 meV/Å² by sliding its layers to another stacking.", "The layer's bands touch or nearly do, so in this method any gap is under 0.05 eV.", "Those are one spin's bands, and the other spin has a gap.", "The remaining notes are on the crystal's structure and ground state.", "The crystal's relaxation moved far from the starting structure.", "The magnetic order is undecided, since the lowest states are too close to rank with confidence.", "r²SCAN puts europium's filled 4f states too high, which often closes a gap, and then makes its magnetic order unreliable. In that functional the crystal's electrons nearly fill whole bands, so the real one may well be a semiconductor.", "r²SCAN+rVV10 can choose the wrong magnetic order in a metal."]}, "run_times": {"this_property": ["r²SCAN+rVV10 single point, 6 runs (7 atoms, 1,800 k-points, spin-polarised): 8 to 27 s each on 16 vCPUs (AMD EPYC), summing to 86 s.", "r²SCAN+rVV10 single point, 2 runs (7 atoms, 225 k-points, spin-polarised, cell with vacuum): 2.0 to 2.4 min each on 4 vCPUs (Intel Xeon).", "r²SCAN+rVV10 relaxation in a fixed cell, 3 runs (7 atoms, 225 k-points, spin-polarised, cell with vacuum): from 36 s (3 steps) to 90 s (8 steps) on 16 vCPUs, summing to 2.9 min.", "r²SCAN+rVV10 relaxation in a fixed cell (7 atoms, 1,800 k-points, spin-polarised, 4 steps): 31 s on 16 vCPUs (Intel Xeon).", "r²SCAN+rVV10 single point with band energies, 2 runs (7 atoms, 225 k-points, spin-polarised, cell with vacuum): 23 s (bands at 117 k-points) and 39 s (bands at 18 k-points) on 16 vCPUs.", "Together these used 1.8 vCPU-hours."]}}